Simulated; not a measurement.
{"step": "CH2C* → CHC* + H*", "face": "Ni₂Al₃(10-11)", "about": "Part of a network of reactions for the thermal atomic layer deposition of Ni2Al3 on itself. The slab was cut from the crystal at rev-vdW-DF2's lattice (a = 4.023, c = 4.895 Å), and is 8.5 Å thick, with its lowest 56% of atoms held and Al outermost. In rev-vdW-DF2 it had the lowest surface energy of 27 endings of 9 low-index faces that aren't polar, each in its smallest cell, at chemical potentials midway between those of the film's equilibria with its two neighbouring solids. In rev-vdW-DF2's tests of this slab with Cl, CO and an adatom, a finer k-mesh than the energies' moved an energy of adsorption by up to 0.01 eV (0.9%), a wider cell (where the site was the same) by 0.01 eV (0.9%), and more held layers by 0.04 eV (2.9%), where the percentages are of those energies' mean size.", "method": "Plane-wave PAW DFT in our DFT code. rev-vdW-DF2 made the structures and vibrations, from starts that learned potentials proposed, and r²SCAN+rVV10, optB88-vdW and RPBE are single points on those structures. optB88-vdW is close kin to rev-vdW-DF2, so their agreement shows little, and RPBE has no dispersion, so it binds large fragments too weakly. A star marks what is adsorbed. Each fragment is alone in its cell on a clean face, where a film that grows is crowded and rough. Energies are electronic, with no zero-point energy unless they say so. The slab is Al60Ni30, with its lowest 50 atoms held, in a cell of 1.21 nm² by 25 Å, with a dipole correction. Its k-mesh is 2×2 shifted for structures and 3×3 for energies, which are extrapolated from a Gaussian smearing of 0.2 eV. Each energy had a search for lower electronic states. rev-vdW-DF2's also tested for a magnet, and the other methods have spin only where it found one. Wavenumbers are with the slab held still, so by the reduced mass the stretch of a bond to one of its atoms is too low, by up to about half where that atom is much the lighter. Reactants and products are each at their lowest found, and apart, from runs that aren't among those timed here. Atoms count as bonded within 1.22 times the sum of their covalent radii plus 0.1 Å, and hollows of different stacking aren't told apart.", "search": "The learned potential PET-MAD began 18 scans and 40 guesses with the bonds half made, and refined the lowest, which it also tried at 24 other places. Another learned potential climbed from 32 copies of the lowest tops. DFT tried 3 of the lowest paths, and a lower one may exist. Moves between sites and conformers are taken to be faster than the step. One calculator jumped between all these structures, which is the likely cause of any warning on its trajectory's energy.", "known_errors": ["Against 15 barriers of small molecules on Ru, Rh, Ir and NiAl, derived from measurements (three are those of functionals that match molecular beams, one of them RPBE), the mean absolute error was 0.41 eV (46% of the mean size) in rev-vdW-DF2, 0.50 (55%) in r²SCAN+rVV10, 0.35 (39%) in optB88-vdW and 0.16 (18%) in RPBE. On average rev-vdW-DF2 put the 7 from the gas 0.56 eV (77%) too low, the 5 splittings on the surface 0.29 eV (31%) too low and the 3 recombinations 0.28 eV (22%) too high. In rev-vdW-DF2, 29 differences between them of over 0.2 eV (0.87 on average) were 58% off, and 86% had the right sign. So rev-vdW-DF2 missed our pass mark (0.2 eV and 25%, with differences under 50% off and 85% right in sign). RPBE met it. Trends between faces are barely tested. No measured case had a halogen, a precursor or a large ligand, or was on Mo or a silicide.", "A random 162 steps were searched again on PET-MAD alone, about three times as hard and from another seed. In rev-vdW-DF2 its top was over 0.1 eV lower (about 14% of a typical barrier) in 24, and that much higher in 11. Only 10 of the lower ones were converged saddles that lead to the products, and those were at most 0.5 eV lower.", "As a test of the program alone, VASP made r²SCAN+rVV10 single points on the same structures for 1099 steps of smaller fragments without spin. Its barriers differed from our DFT code's by a mean 0.004 eV (0.6% of their mean size), and by at most 0.03."], "outcome": "The top is a saddle that was converged on DFT's forces, with a negative curvature along its mode. DFT relaxations from its two sides gave the structures before and after it. Those could stop at 0.05 eV/Å, so either may be a shelf and no true minimum.", "top_above_the_reactants_eV": {"rev-vdW-DF2": 1.58, "r²SCAN+rVV10": 1.64, "optB88-vdW": 1.55, "RPBE": 1.7, "range": "0.15 eV, 9% of their mean size (0.09 eV without RPBE)"}, "reaction_energy_eV": {"rev-vdW-DF2": 0.59, "r²SCAN+rVV10": 0.63, "optB88-vdW": 0.54, "RPBE": 0.65, "range": "0.11 eV, 18% of their mean size (0.09 eV without RPBE)", "signs": "agree"}, "rates": {"about": "By transition-state theory, at kT/h over the highest in free energy of the top and the two sides, with no tunnelling, diffusion or count of equivalent paths. Where two fragments meet, a constant is per site, and is to be multiplied by both coverages. The adsorbate's atoms vibrate harmonically on a rigid slab, with imaginary modes and those under 50 cm⁻¹ raised to that, which understates the entropy of what is loosely bound.", "°C": [200, 300, 400], "forward": {"rev-vdW-DF2_zero_point_change_to_the_top_eV": -0.15, "rev-vdW-DF2_prefactor_over_the_top_at_300_°C_per_s": "9.5e+12", "log10_rate_constant_per_s": {"rev-vdW-DF2": [-2.3, 0.4, 2.4], "r²SCAN+rVV10": [-3.0, -0.1, 1.9], "optB88-vdW": [-2.0, 0.7, 2.6], "RPBE": [-3.6, -0.7, 1.4], "range": [1.6, 1.4, 1.2], "range_without_RPBE": [1.0, 0.8, 0.7]}}, "backward": {"rev-vdW-DF2_zero_point_change_to_the_top_eV": -0.01, "rev-vdW-DF2_prefactor_over_the_top_at_300_°C_per_s": "6.2e+12", "log10_rate_constant_per_s": {"rev-vdW-DF2": [2.4, 4.2, 5.5], "r²SCAN+rVV10": [2.1, 4.0, 5.3], "optB88-vdW": [2.1, 4.0, 5.3], "RPBE": [1.6, 3.6, 5.0], "range": [0.8, 0.6, 0.5], "range_without_RPBE": [0.3, 0.2, 0.2]}}}, "in_rev-vdW-DF2": {"apart": {"CH2C*": "C to 4 Al; C to 1 Al", "CHC*": "C to 3 Al; C to 2 Al", "H*": "H to 1 Al"}, "along_the_path": {"before": {"eV_against_the_top_on_the_structures_mesh": -1.34, "parting_C2–H3_Å": 1.1, "bonded": "C to 4 Al; C to 1 Al"}, "top": {"eV_against_the_top_on_the_structures_mesh": 0.0, "parting_C2–H3_Å": 1.8, "bonded": "C to 4 Al; C to 2 Al; H to 1 Al"}, "after": {"eV_against_the_top_on_the_structures_mesh": -0.53, "parting_C2–H3_Å": 3.13, "bonded": "C to 3 Al; C to 2 Al; H to 2 Al"}}, "at_the_top": {"bonds_to_the_slab_Å": {"C1–Al(s)": [1.96, 1.98, 2.22, 2.49], "C2–Al(s)": [2.04, 2.29], "H3–Al(s)": [1.68]}, "own_bonds_Å": {"C1–C2": 1.4, "C2–H4": 1.1}, "bader_charge_e": -2.88, "bader_charges_e": {"C1": -1.74, "C2": -0.67, "H3": -0.53, "H4": 0.07}, "work_function_eV": {"clean": 3.87, "with_it": 3.92}, "largest_move_of_a_slab_atom_Å": 0.17, "wavenumbers_cm-1": "700i 254 309 367 435 469 627 928 988 1246 1567 2996", "structure_Å": "C1 0.00 0.00 0.92; C2 -1.18 0.08 1.68; H3 -1.84 -1.60 1.71; H4 -1.26 -0.05 2.76; Al(s) 1.43 -1.04 0.08; Al(s) -2.12 1.05 0.15; Al(s) 0.62 1.57 -0.12; Al(s) -1.32 -1.59 0.11"}}, "run_times": ["a search for a fragment's poses with the learned potential PET-MAD (94 atoms): 266 s on 16 vCPUs (Intel Xeon).", "a search for a step's saddles with the learned potential PET-MAD (94 atoms): 1,186 s on 16 vCPUs (AMD EPYC).", "rev-vdW-DF2 search for a saddle and its ends in our DFT code, with the learned potential PET-MAD choosing the steps (94 atoms): 823 s on 16 vCPUs (AMD EPYC).", "rev-vdW-DF2 relaxation of a slab in our DFT code (90 atoms): 31 s on 16 vCPUs (AMD EPYC).", "rev-vdW-DF2 single point on a slab in our DFT code, with a search for lower electronic states, 3 runs (90 to 94 atoms): 43 to 876 s each on 16 vCPUs (Intel Xeon).", "r²SCAN+rVV10 single point on a slab in our DFT code, with a search for lower electronic states, 2 runs (90 to 94 atoms): 135 to 301 s each on 16 vCPUs (AMD EPYC, Intel Xeon).", "optB88-vdW single point on a slab in our DFT code, with a search for lower electronic states, 2 runs (90 to 94 atoms): 32 to 73 s each on 16 vCPUs (AMD EPYC).", "RPBE single point on a slab in our DFT code, with a search for lower electronic states, 2 runs (90 to 94 atoms): 41 to 42 s each on 16 vCPUs (AMD EPYC).", "searches for saddles and their ends with a learned potential, and not DFT (94 atoms): 16 s on one shared H100.", "rev-vdW-DF2 force constants of an adsorbate by finite differences in our DFT code (94 atoms): 418 s on 16 vCPUs (AMD EPYC)."]}